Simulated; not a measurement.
{"formula": "Ca4GeN4", "space_group": "P2_1/c", "property": "point defect", "of": {"defect": "Ge on N's site", "site": ["N", "4e", 0.4036, 0.5188, 0.6096]}, "method": {"name": "HSE06 supercell at one k-point, with the atoms held where r²SCAN left them after a search in PBEsol, and corrected for its size", "program": "VASP 6.6.1, with our DFT code for the band gap and the permittivities, and pydefect 0.10.1 for the correction"}, "notes": ["Each charge's spin was chosen at a k-point that splits degenerate levels, and in PBEsol unless another came close there, so a higher one may be the true one. Only the nearest neighbours are listed, so longer bonds may be left out.", "The remaining notes are on the crystal's structure and ground state.", "The gap in r²SCAN is typically 20 to 30% too narrow, by our tests."], "caution": "Some of these results are doubtful; see the notes after them.", "values": {"host_band_gap_eV": 2.46, "stable_charges": [3, 2, 1, 0, -1], "further_charges_may_be_stable": true, "transition_levels": [{"charges": "+3/+2", "above_valence_band_eV": 0.06, "below_conduction_band_eV": 2.4}, {"charges": "+2/+1", "above_valence_band_eV": 0.57, "below_conduction_band_eV": 1.88}, {"charges": "+1/0", "above_valence_band_eV": 1.17, "below_conduction_band_eV": 1.29}, {"charges": "0/-1", "above_valence_band_eV": 1.78, "below_conduction_band_eV": 0.68}]}, "structure": {"cell": {"a": 9.232, "b": 6.027, "c": 11.107, "beta": 116.35}, "sites": [["Ca", "4e", 0.0476, 0.0766, 0.3793], ["Ca", "4e", 0.155, 0.0837, 0.1547], ["Ca", "4e", 0.3533, 0.656, 0.2303], ["Ca", "4e", 0.4222, 0.2443, 0.4557], ["Ge", "4e", 0.2304, 0.6405, 0.4473], ["N", "4e", 0.0884, 0.7466, 0.5144], ["N", "4e", 0.1643, 0.0846, 0.8135], ["N", "4e", 0.3024, 0.612, 0.8839], ["N", "4e", 0.4036, 0.5188, 0.6096]], "relaxed_in": "r²SCAN", "starting_structure": "a measured one from the Crystallography Open Database"}, "ground_state": {"method": "r²SCAN", "program": "our DFT code", "energy_above_hull_meV_per_atom": 0, "magnetic_order": "none"}, "notes_on_the_results": {"notes": ["Charges from +3 to −1 were calculated, in a supercell of 72 atoms whose images lie 11.0 Å apart. There, at one mean-value k-point, away from Γ, VASP relaxed 18 defect structures with PBEsol, and then, with r²SCAN, the best at each charge that the defect held. A relaxation stops, often at its first step in the second functional, once it is predicted to gain under 4 meV more in the first or 8 meV in the second, and that gain is counted. One that runs out of steps may have up to 50 meV left. The size correction (after Kumagai and Oba) uses a static permittivity of 13.9 to 17.0 by axis. Of three sites it is on the one that is lowest at a charge of −1, by 1.37 and 1.85 eV in PBEsol. Its other charges were started only there, and on another site its levels may differ. Of the four sites that N has, only three were calculated.", "VASP then ran HSE06 on five of the defect's structures and on the perfect cell, with the atoms held. Those are the states that were stable in r²SCAN or might become so, and the hybrid hasn't tested any other charge. The valence-band top is the perfect cell's highest level, moved by r²SCAN's step from its k-point to the true top, and the gap of 2.5 eV is HSE06's by our DFT code.", "As the Fermi level rises through the gap, the defect's charge seems to go from +3 to +2, then +1, then 0, then −1. (+3/+2) lies 0.06 eV above the valence-band top and 2.40 eV below the conduction-band bottom. (+2/+1) lies 0.57 eV above the valence-band top and 1.88 eV below the conduction-band bottom. (+1/0) lies 1.17 eV above the valence-band top and 1.29 eV below the conduction-band bottom. (0/−1) lies 1.78 eV above the valence-band top and 0.68 eV below the conduction-band bottom.", "Counting from the valence-band top, the study from r²SCAN's energies, in the same gap, has (+3/+2) at 0.15 eV; (+2/+1) at 0.64 eV; (+1/0) at 1.10 eV; (0/−1) at 1.83 eV.", "At a charge of −1, it has 1 Ge at 2.44 Å and 7 Ca at 2.61 to 3.42 Å, where N had 1 Ge at 1.95 Å and 5 Ca at 2.40 to 2.63 Å, and lies 0.7 Å off the site. At a charge of 0, with one unpaired electron and 55% of the atoms' spin on one Ge, it has 1 Ge at 2.48 Å and 7 Ca at 2.65 to 3.49 Å, where N had 1 Ge at 1.95 Å and 5 Ca at 2.40 to 2.63 Å, and lies 0.7 Å off the site. At a charge of +1, it has 1 N at 2.39 Å, 1 Ge at 2.40 Å and 4 Ca at 2.73 to 2.89 Å, where N had 1 Ge at 1.95 Å and 5 Ca at 2.40 to 2.63 Å (of which 1 Ca is now 3.11 Å away), and lies 0.6 Å off the site. At a charge of +2, with one unpaired electron and 46% of the atoms' spin on one Ge, it has 1 N at 2.20 Å, 1 Ge at 2.42 Å and 1 Ca at 2.71 Å, where N had 1 Ge at 1.95 Å and 5 Ca at 2.40 to 2.63 Å (of which 4 Ca are now 2.83 to 3.20 Å away), and lies 0.6 Å off the site. At a charge of +3, with two unpaired electrons and 41% of the atoms' spin on one Ge, it has 1 N at 2.02 Å and 1 Ca at 2.75 Å, where N had 1 Ge at 1.95 Å and 5 Ca at 2.40 to 2.63 Å (of which 4 Ca are now 2.84 to 3.18 Å away and 1 Ge is now 2.52 Å away), and lies 0.6 Å off the site, and one N atom has moved 0.8 Å towards the defect's site.", "That near the valence-band top, and at so high a charge, (+3/+2) may not lie in the gap at all, given the error of the correction for the cell's size.", "The study in r²SCAN has these doubts, which the hybrid hasn't tested. A separate search, for the crystal's doping limits, found this defect lower, with a formation energy at the valence-band top of −0.62 eV at a charge of +5, −0.02 eV at +4, 0.07 eV at +3 and 0.43 eV at +2, though perhaps on another site. So a stable charge or a level may be missing or wrong here.", "In r²SCAN another spin lay about as low at a charge of +3. The hybrid wasn't run with that spin, so such a charge may be more stable than it seems here.", "In the study in r²SCAN, the last hole at a charge of +3 is bound hardly more deeply, if at all, than one that traps itself in the perfect crystal, which gains 0.27 eV with its self-interaction avoided. So it may belong or pass to the host, and that charge may not be stable. HSE06 often makes so wide a gap too narrow, by a few tenths of an eV or, in the widest, by over 2 eV, so levels may lie further from one edge or both than is given, and one just inside the true gap may be missed."], "on_the_method": {"known_error": "This sort of defect wasn't checked systematically, but donors' levels deeper than 0.1 eV were 0.3 eV from measured ones on average, and anion vacancies' 0.5 eV."}}, "run_times": {"this_property": ["Our DFT code, r²SCAN single point (36 atoms, 16 k-points): 25 s on 4 vCPUs (Intel Xeon 6975P-C).", "Our DFT code, HSE06 single point (36 atoms, 16 k-points): 2.5 min on 32 vCPUs (Intel Xeon).", "Our DFT code, r²SCAN single point with band energies (36 atoms, 50 k-points, bands at 4 k-points): 47 s on 4 vCPUs (Intel Xeon 6975P-C).", "Our DFT code, r²SCAN DFPT Γ-point phonons, permittivity and Born charges with their ground state (36 atoms, 36 k-points, further k-points of its own for the field's response): 10 s on one H100 GPU.", "pydefect, finite-size charge corrections, 24 runs: 2 to 3 s each on 4 vCPUs (AMD EPYC), summing to 63 s.", "Its runs, timed or not, include those on the perfect crystal, and the semilocal search for the defect's structures."]}}